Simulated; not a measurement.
{"formula": "RhSn", "space_group": "P2_13", "property": "surface energy and work function", "of": {"face": "(1 1 1)", "terminations": ["Sn, with Rh at 0.26 Å beneath it as cut", "3 Rh, with 3 Sn at 0.91 Å beneath it as cut"]}, "method": {"name": "r²SCAN on a slab", "program": "dft", "known_error": "In our r²SCAN tests, work functions were 0.2 eV too low on average and up to 0.7 (37 faces of 16 crystals), and five elements' mean surface energies within 21% of measurement; compounds' are untested."}, "notes": ["The surface stress is rough: in our test on one face of a metal, it went from 0.8 to 1.9 N/m with the mesh and the thickness.", "The cut breaks 28.3 Rh–Sn (2.69 to 2.84 Å), 13.0 Rh–Rh (3.17 Å) and 13.0 Sn–Sn (3.20 Å) bonds per nm², for the two new faces together.", "The slab's two sides differ, so its energy and stress are their means, and any pair of numbers is in the order of the terminations.", "The slab is bare and stoichiometric. A learned potential (PET-OMat) chose its cut and starting positions, from which r²SCAN relaxed it, with its middle held. A reconstruction may have been missed, and no other thickness was tried.", "The values leave out spin–orbit coupling.", "The remaining notes are on the crystal's structure and ground state.", "A real form can lie above another if it is made at high pressure or temperature. DFT can also misrank two forms, as r²SCAN puts rutile above anatase, and hcp Co above bcc."], "caution": "The crystal's structure or ground state is in some doubt; see the notes after the results.", "structure": {"cell": {"a": 5.154}, "sites": [["Rh", "4a", 0.1055, 0.1055, 0.1055], ["Sn", "4a", 0.4101, 0.4101, 0.4101]], "relaxed_in": "r²SCAN", "starting_structure": "a measured one from the Crystallography Open Database", "slab": {"atoms": 32, "thickness_A": 11.9, "surface_cell": {"a": 7.29, "b": 7.29, "gamma": 60.0}}}, "values": {"mean_surface_energy_J_per_m2": 1.31, "work_function_eV": [4.46, 4.59], "mean_tensile_surface_stress_averaged_over_directions_N_per_m": 1.3, "outer_atoms_move_out_from_slab_middle_A": [{"Sn": 0.16}, {"Rh": -0.26}]}, "ground_state": {"method": "r²SCAN", "program": "dft", "energy_above_hull_meV_per_atom": 27, "magnetic_order": "none"}, "notes_on_the_results": {"notes": ["Another cut of this face gives 1.35 J/m², as the mean of its two sides.", "The remaining notes are on the crystal's structure and ground state.", "The crystal lies 27 meV per atom above another structure of this formula, one built by analogy with a form of RhGe, in space group Pnma."]}, "run_times": {"this_property": ["The learned potential PET-OMat, screening and relaxations of candidate slabs, 3 runs (at most 112 atoms): from 30 s (1 face) to 86 s (8 faces) on 16 vCPUs (Intel Xeon), summing to 2.7 min.", "r²SCAN relaxation in a fixed cell, 4 runs (cell with vacuum): from 1.9 min (24 atoms, 49 k-points, 4 steps) to 32 min (64 atoms, 15 k-points, 5 steps) on 16 vCPUs, summing to 41 min.", "r²SCAN single point, 5 runs: from 33 s (32 atoms, 64 k-points, cell with vacuum) to 13 min (64 atoms, 40 k-points, cell with vacuum) on 16 vCPUs (AMD EPYC), summing to 18 min.", "r²SCAN single point, 3 runs (8 atoms): from 73 s (1,573 k-points) to 3.4 min (1,408 k-points) on 4 vCPUs (AMD EPYC), summing to 6.8 min.", "Together these used 17 vCPU-hours.", "These runs were for 4 cuts of its faces together."]}}